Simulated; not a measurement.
{"formula": "RbLiTeO4", "space_group": "I-4", "property": "relaxed structure and formation energy", "method": {"name": "r²SCAN", "program": "dft", "known_error": "On oxides and halides in our tests, it missed measured formation enthalpies by 0.07 eV per atom and volumes by 1% on average. Its competing phases and elements may have used any of our builds. Put on one zero, their energies agreed within 0.13 meV per atom in nine of ten, but about one magnetic run in fifty ended in another state."}, "notes": ["A learned potential took the relaxation's first steps, and DFT finished it. No distortion of lower symmetry was looked for, except any that an order of spins or orbitals brings, so the crystal may be unstable against one.", "The values with spin–orbit coupling rest on a further run, with no atom moved. All the others leave it out.", "The hull is built from a list of measured and predicted phases of these elements, in the same method. Most of those were relaxed by a learned potential and then loosely by DFT, which in a few left the potential's cell as it was.", "The formation energy is relative to bcc Rb, bcc Li, trigonal Te and O₂ molecules.", "Our list of phases has no other structure of this formula, so none was compared.", "The gap in r²SCAN is typically 20 to 30% too narrow, by our tests."], "values": {"formation_energy_eV_per_atom": -1.559, "energy_above_hull_meV_per_atom": 39, "cohesive_energy_eV_per_atom": 3.84, "band_gap_eV": 3.72, "gap_is_direct": true, "least_direct_gap_eV": 3.72, "density_g_per_cm3": 3.64, "volume_Å3_per_atom": 18.49, "magnetic_order": "none", "formation_energy_with_spin_orbit_eV_per_atom": -1.55, "band_gap_with_spin_orbit_eV": 3.72, "least_direct_gap_with_spin_orbit_eV": 3.72, "dimensions_of_bonding": 3, "is_polar": false, "nearest_neighbours_Å": {"Te–O": 1.82, "Li–O": 1.94, "Rb–O": 2.92}, "neighbours": {"Rb": "8 O (4 at 2.92 and 4 at 3.16 Å)", "Li": "4 O at 1.94 Å [LiO₄ tetrahedron, angles 102 to 126°]", "Te": "4 O at 1.82 Å [TeO₄ tetrahedron]", "O": "1 Te at 1.82 Å, 1 Li at 1.94 Å and 2 Rb at 2.92 and 3.16 Å"}, "shortest_distances_of_other_pairs_Å": {"Rb–Li": 3.48}, "lowest_mixture_of_other_formulas": [{"formula": "Li2TeO4", "space_group": "P4_122", "share_of_atoms": 0.5, "formation_energy_eV_per_atom": -1.68, "structure_is_from": "the Materials Project"}, {"formula": "Rb2TeO4", "space_group": "P4_122", "share_of_atoms": 0.5, "formation_energy_eV_per_atom": -1.517, "structure_is_by_analogy": true}], "energy_above_that_mixture_meV_per_atom": 39}, "structure": {"cell": {"a": 5.806, "c": 7.679}, "sites": [["Rb", "2a", 0, 0, 0], ["Li", "2c", 0, 0.5, 0.25], ["Te", "2b", 0, 0, 0.5], ["O", "8g", 0.1187, 0.2271, 0.3636]], "relaxed_in": "r²SCAN", "before_relaxation": {"source": "a calculated one from the Alexandria database", "space_group": "I-4", "cell": {"a": 5.893, "c": 7.873}, "sites": [["Rb", "2a", 0, 0, 0], ["Li", "2c", 0, 0.5, 0.25], ["Te", "2b", 0, 0, 0.5], ["O", "8g", 0.1181, 0.2273, 0.3651]]}}, "notes_on_the_results": {"notes": ["Through its 4 O, Li shares corners with 4 Te. Through its 4 O, Te shares corners with 4 Li. That count leaves out Rb.", "No moments survive from a start with parallel spins.", "The band gap is direct, at Γ."]}, "run_times": {"relaxation_and_ground_state": ["The learned potential PET-MAD, first guess at the structure, which DFT may not use (7 atoms): 13 s on 4 vCPUs (AMD EPYC).", "r²SCAN single point, 3 runs (7 atoms): from 3 s (4×4×4 k-mesh) to 9 s (4×4×4 k-mesh, spin-polarised) on 4 vCPUs, summing to 18 s.", "r²SCAN relaxation (7 atoms, 4×4×4 k-mesh, 4 steps): 4 s on 4 vCPUs (AMD EPYC).", "r²SCAN single point with band energies, 2 runs (7 atoms, 4×4×4 k-mesh): 6 s (bands at 73 k-points) and 7 s (bands at 3 k-points) on 4 vCPUs.", "r²SCAN+SOC single point with band energies (7 atoms, 4×4×4 k-mesh, bands at 9 k-points): 11 s on 4 vCPUs (AMD EPYC).", "Together these used 3.9 vCPU-minutes."]}}